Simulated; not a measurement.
{"formula": "ZrMn4Si2", "space_group": "P4_2/mnm", "property": "plasma frequency and Fermi velocity", "method": {"name": "r²SCAN", "program": "The DFT code and BoltzTraP2 26.3.1", "known_error": "In our tests on 28 metals, its plasma frequencies missed the measured ones by 13% in the median and were mostly too high, most of all in the magnets Fe and FeSn, at 1.7 and 2.6 times the measured."}, "notes": ["BoltzTraP2 interpolated the bands from 1176 irreducible k-points. The sums over the Fermi surface are at 300 K, without spin–orbit coupling. The plasma frequency is Drude's, unscreened. All electrons are taken to have one mean free path λ, which isn't calculated. Correlations that make electrons heavier are left out.", "These are the figures of the magnetic order that is given, and can change much with that order.", "The remaining notes are on the crystal's structure and ground state.", "r²SCAN can give a metal moments that are too large, or that the real one lacks, and can choose the wrong order."], "structure": {"cell": {"a": 7.174, "c": 3.857}, "sites": [["Zr", "2a", 0, 0, 0], ["Mn", "8i", 0.1515, 0.5954, 0], ["Si", "4f", 0.2909, 0.2909, 0]], "relaxed_in": "r²SCAN", "starting_structure": "a calculated one, made by putting other elements into a structure from the Materials Project or the Crystallography Open Database and relaxing it with the learned potential PET-OMat"}, "values": {"plasma_frequency_eV": 2.39, "rms_fermi_velocity_1e5_m_per_s": 2.55, "resistivity_times_mean_free_path_1e-16_ohm_m2": 23.6, "lowest_plasma_frequency_eV": 2.29, "highest_plasma_frequency_eV": 2.59, "resistivity_times_mean_free_path_along_best_axis_1e-16_ohm_m2": 21.1, "resistivity_times_mean_free_path_along_worst_axis_1e-16_ohm_m2": 25.1}, "ground_state": {"method": "r²SCAN", "program": "dft", "energy_above_hull_meV_per_atom": 39, "magnetic_order": "antiferromagnetic"}, "notes_on_the_results": {"notes": ["The plasma frequency is 2.29 eV in the ab plane and 2.59 along c, with a root mean square of 2.39. On their own k-mesh, these sums have 0.48 states per eV and atom at the Fermi level.", "The resistivity times λ is 25.1 × 10⁻¹⁶ Ω m² in the ab plane and 21.1 along c, with a harmonic mean of 23.6."]}, "run_times": {"this_property": ["r²SCAN single point with band energies, 9 runs (14 atoms, 448 k-points, spin-polarised): from 16 s (bands at 192 k-points) to 50 s (bands at 450 k-points) on 16 vCPUs (AMD EPYC), summing to 5.1 min.", "BoltzTraP2, band interpolation and Boltzmann transport, 4 runs (14 atoms): from 5 s (16 bands, 450 irreducible k-points) to 16 s (18 bands, 1,176 irreducible k-points) on 4 vCPUs (AMD EPYC), summing to 37 s.", "Together these used 84 vCPU-minutes."]}}